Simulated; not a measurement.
{"formula": "CePtAl2", "space_group": "Cmcm", "property": "plasma frequency and Fermi velocity", "method": {"name": "r²SCAN", "program": "The DFT code and BoltzTraP2 26.3.1", "known_error": "In our tests on 28 metals, its plasma frequencies missed the measured ones by 13% in the median and were mostly too high, most of all in the magnets Fe and FeSn, at 1.7 and 2.6 times the measured."}, "notes": ["BoltzTraP2 interpolated the bands from 3653 irreducible k-points. The sums over the Fermi surface are at 300 K, without spin–orbit coupling. The plasma frequency is Drude's, unscreened. All electrons are taken to have one mean free path λ, which isn't calculated. Correlations that make electrons heavier are left out.", "These are the figures of the magnetic order that is given, and can change much with that order.", "Where Ce's 4f states lie at the Fermi level, their correlation can make the real velocity and plasma frequency far lower.", "The remaining notes are on the crystal's structure and ground state.", "r²SCAN leaves the 4f electron of trivalent Ce at the Fermi level, which can make an insulator a metal. A partly filled 4f shell has several states in r²SCAN, and a calculation can end in one that is up to 0.1 eV per atom above the lowest.", "r²SCAN can give a metal moments that are too large, or that the real one lacks, and can choose the wrong order."], "caution": "The crystal's structure or ground state is in some doubt; see the notes after the results.", "values": {"plasma_frequency_eV": 2.84, "rms_fermi_velocity_1e5_m_per_s": 3.43, "resistivity_times_mean_free_path_1e-16_ohm_m2": 23.5, "lowest_plasma_frequency_eV": 2.48, "highest_plasma_frequency_eV": 3.26, "resistivity_times_mean_free_path_along_best_axis_1e-16_ohm_m2": 18.7, "resistivity_times_mean_free_path_along_worst_axis_1e-16_ohm_m2": 30.3}, "structure": {"cell": {"a": 4.223, "b": 11.124, "c": 7.067}, "sites": [["Ce", "4c", 0, 0.0572, 0.25], ["Pt", "4c", 0, 0.7824, 0.25], ["Al", "8f", 0, 0.3348, 0.0577]], "relaxed_in": "r²SCAN", "starting_structure": "a calculated one from the Materials Project"}, "ground_state": {"method": "r²SCAN", "program": "dft", "energy_above_hull_meV_per_atom": 0, "magnetic_order": "antiferromagnetic", "kind_of_order_is_decided_in_this_method": false}, "notes_on_the_results": {"notes": ["The plasma frequency is 3.26 eV along a, 2.74 along c and 2.48 along b, with a root mean square of 2.84. On their own k-mesh, these sums have 0.55 states per eV and atom at the Fermi level.", "The resistivity times λ is 18.7 × 10⁻¹⁶ Ω m² along a, 24.4 along c and 30.3 along b, with a harmonic mean of 23.5.", "The remaining notes are on the crystal's structure and ground state.", "The magnetic order is undecided, since the lowest states are too close to rank with confidence."]}, "run_times": {"this_property": ["r²SCAN single point with band energies, 17 runs (16 atoms, 288 k-points, spin-polarised): from 3.8 min (bands at 70 k-points) to 6.4 min (bands at 522 k-points) on 16 vCPUs (AMD EPYC), summing to 82 min.", "BoltzTraP2, band interpolation and Boltzmann transport, 4 runs (16 atoms, 16 bands): from 3 s (192 irreducible k-points) to 10 s (1,342 irreducible k-points) on 4 vCPUs, summing to 24 s.", "BoltzTraP2, band interpolation and Boltzmann transport (16 atoms, 16 bands, 3,653 irreducible k-points): 36 s on 32 vCPUs (Intel Xeon).", "Together these used 22 vCPU-hours."]}}